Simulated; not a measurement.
{"formula": "Ba3CaSn2O9", "space_group": "P-3m1", "property": "magnetocrystalline anisotropy and orbital moments", "method": {"name": "r²SCAN with spin–orbit coupling, by second variation with a local stand-in for r²SCAN's exchange–correlation kernel in the spins' response", "program": "dft", "known_error": "On 20 ferromagnetic metals in our tests, given their measured structures and orders, it had the measured easy direction for 15 and the anisotropy constant within a factor of two for 10, but another order can reverse its sign."}, "notes": ["These values belong to the calculated collinear order, which may well not be the real one, and another order would have others.", "The finest k-mesh has 1,920 points, with 130 empty bands and a smearing of 0.1 eV.", "An element's sites are numbered as they come in the structure.", "The remaining notes are on the crystal's structure and ground state.", "r²SCAN can give a metal moments that are too large, or that the real one lacks, and can choose the wrong order."], "caution": "The crystal's structure or ground state is in some doubt; see the notes after the results.", "values": {"anisotropy_constant_MJ_per_m3": null}, "structure": {"cell": {"a": 5.927, "c": 7.493}, "sites": [["Ba", "1a", 0, 0, 0], ["Ba", "2d", "1/3", "2/3", 0.3359], ["Ca", "1b", 0, 0, 0.5], ["Sn", "2d", "1/3", "2/3", 0.8449], ["O", "3e", 0.5, 0, 0], ["O", "6i", 0.1749, 0.8251, 0.6812]], "relaxed_in": "r²SCAN", "starting_structure": "a calculated one from the Alexandria database"}, "ground_state": {"method": "r²SCAN", "program": "dft", "energy_above_hull_meV_per_atom": 115, "magnetic_order": "ferromagnetic", "kind_of_order_is_decided_in_this_method": false}, "notes_on_the_results": {"notes": ["None of the figures below is given as a value, since it is an oxide or a halide that comes out as a metal, which is often false and then spoils the anisotropy.", "Spin–orbit coupling is added to the collinear state by second variation. In r²SCAN the spin moments within atomic spheres are O1 0.06, O2 0.29 μB. The net spin moment gives μ₀M = 0.10 T.", "The spins come out lying in the plane at right angles to c. Along c they cost 0.0006 meV per magnetic atom more, so K = −0.0025 MJ/m³, to within about 0.0040 from the k-points and their smearing.", "Orbital moments within atomic spheres, in second variation, with the spins along c and then along a, and positive where parallel to the atom's spin: O2 0.006 and 0.003 μB.", "The remaining notes are on the crystal's structure and ground state.", "The magnetic order is undecided, since the lowest states are too close to rank with confidence.", "The ground state's Fermi level lies about 0.3 eV below a gap of about 3.3 eV, with 2 holes between them for every 15 atoms. The crystal's carriers and moments are those of holes in its anions' p bands. A functional without exact exchange spreads such holes too far, and so can a hybrid on the same symmetric structure. A real crystal would probably trap them, on single anions or in bonds between two, and not be a magnetic metal."]}, "run_times": {"this_property": ["r²SCAN single point with force-theorem magnetic anisotropy, 2 runs (15 atoms, 240 k-points, spin-polarised): 46 s and 1.9 min (1,920-point k-mesh for the non-self-consistent bands) on 16 vCPUs (AMD EPYC).", "pymatgen, Ewald sums of magnetic dipoles: 1 s on 4 vCPUs (Intel Xeon).", "Together these used 42 vCPU-minutes."]}}